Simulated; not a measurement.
{"film": "amorphous In₂O₃ (in cells of 150 atoms)", "defect": "an oxygen vacancy", "series": "Oxygen vacancies in amorphous In₂O₃ (in cells of 150 atoms), from site to site", "method": "Plane-wave PAW DFT in our DFT code, at the one k-point (¼, ¼, ¼) and at the film's own fixed lattice. r²SCAN found the structures, with the middle of a smooth cutoff at 330 eV in the searches and then at 540 eV. HSE06, DD-PBE0 and HISS are single points at those structures, at 510 eV. DD-PBE0 has 1/ε∞ = 0.238 of exact exchange, by the film's calculated ε∞, and HISS is a double range-separated hybrid. An even number of electrons was relaxed without spin, and then tested for a lower magnetic state in r²SCAN, but in the hybrids only at saddles with a narrow gap. \"HSE06, relaxed\" is no single point, but has each structure converged again in HSE06. At each charge DFT relaxed starting structures about the site, and for a full shell that stayed there a learned potential proposed more. The lowest form at the site was taken, which needn't be the lowest in the cell. Where hops were searched, it then settled, step by step, into any lower minimum that it reaches with its electrons kept, either over less than 0.2 eV or, if that minimum is no hop away, by a way no higher than its lowest hop. Values are for the settled form unless they say otherwise. A vacancy lies at that O site of the perfect film which is left over when all O are matched to those by the least movement, so it can move while trapped electrons stay on some of the same metals. An ionised one often settles at another site, and its main level then includes that move. Annealing, which wasn't done, would let an ionised one find lower sites and the glass close up further about it, and so raise its levels. Where no other start held two electrons, some moved metals or an O by 1 to 3 Å to make room for them, and how fast such a form arises is unknown. A formation energy has the Fermi level at the conduction edge, counts O from ½O₂ and H from ½H₂ at rest, and has Kumagai and Oba's correction for a charge's images. A level (q/q′) is the Fermi level at which those charges tie. Levels are counted from the same method's conduction edge in the perfect cell, with its atoms at rest, so a negative one is in the gap and a positive one in the band. That edge is at Γ, from a 2×2×2 mesh. Electrons that spread over more than a quarter of the atoms are the band's, and give no value. Atoms' shares and charges, lengths and harmonic wavenumbers are r²SCAN's. A free energy adds the ideal gas and three modes for each atom that comes or goes, and no other change in the film's vibrations or edges. To see whether the glass itself had relaxed, each full shell's form was undone, with any missing O put back in the best of up to 25 holes. A form one hop away wasn't, and may include such a gain. It's the end of one of the lowest few hops, and others may end lower. A metal counts as bonded to O and to H within 2.65 and 2.45 Å for In. A bond to O is broken or made if it passes that by 0.15 Å on both sides. Coordinates are in Å from the O, the vacant site, the H or the middle of two H.", "film's_making": "The film is modelled by 6 cubic and periodic cells of 150 atoms, with no surface and no hydrogen of their own. They're fully oxidised (In at +3), so no cation dopes them, and they have no carriers. A learned potential cooled each from a melt, at 30 K/ps from 1,900 to 700 K, at no pressure. 6 more of this film's cells were dropped for beginning to crystallise. r²SCAN relaxed the cells to zero pressure, though a cube keeps a shear stress, mostly of 1 to 2 GPa, and aged them: it put a vacancy (neutral, and +2) or a proton at each O, or a hydride beside each metal atom, relaxed, undid that and relaxed again, and kept forms that were over 0.04 eV lower with no O–O or metal–metal bond. A wider search can still find lower ones. A sputtered or ALD film isn't made so, and its structure may differ.", "known_errors": "A random sample of defects was repeated, across some tens of amorphous oxides of In or Sn with various other cations. At the same structures, 34 r²SCAN levels differed in VASP by 0.03 eV, and 70 formation energies by 0.05 (root mean squares; 2 and 4% of the gap). From each method's conduction edge, 136 levels lay on average 0.53 eV higher in r²SCAN than in the RPA with G₀W₀'s edge, and 0.38 higher in HSE06 (20 and 14% of G₀W₀'s gap). DD-PBE0's and HISS's differed from the RPA's by 2 and 4% of it (root mean squares), though their gaps are 19 and 23% wider. None of those was a one-electron level, or that of a hydroxyl's own search. The following tests are of the same methods in amorphous In–Ga–Zn oxides, and not in this film. At 34 sites r²SCAN's search was repeated with twice the effort and another seed. Of their 60 forms, 49 kept their energy within 0.05 eV. Seven came out lower, by up to 0.4 eV (about 30% of r²SCAN's gap), and four higher, by up to 0.75. Forms in five compositions were relaxed again in cells eight times as large, in r²SCAN at the lower cutoff and with no new search. Some bare vacancies then gave their electrons to the band, and fell by 0.4 to 1.5 eV (30% of r²SCAN's gap or more), so the small cell can hold forms that a film wouldn't. They were all three neutral ones whose filled level lay within 0.3 eV of the conduction edge, three of 13 from there to 0.7, and seven of nine at +1 within 0.6, but none of 13 deeper forms. With electrons kept at the defect, 39 levels moved by 0.05 eV (root mean square; 4% of that gap), and 81 formation energies by 0.06, but 20 others, in which more than five atoms move over 0.5 Å, by 0.18 (15%). Where the ionised vacancy barely stays at its site, how far it settles depends on the search. ", "lab_check": "Nothing that this method gives for defects in this film has been checked against measurements. Against six measured amorphous oxides with Sn or Mg, HSE06's gaps were on average 31% too narrow, and HISS's and DD-PBE0's 12 and 15% off (root mean squares). What follows is of the same method in oxides of In, Ga and Zn alone. We found no measured thermodynamic level or formation energy of this defect in an amorphous film, so those and their trends with composition are unchecked. In crystalline ZnO, each method makes the vacancy deep, with no stable +1 charge, as is observed. Its filled level's depth there was 32% (1.0 eV) less than its absorption peak's energy in HSE06, which misses our bar of 0.8 eV, and 9 to 11% less in DD-PBE0 and HISS. With no bar set, 53 neutral vacancies' filled levels in amorphous InGaZnO₄ were compared with the mean optical depths of states in two sorts of transistor, which were put down to vacancies only by comparison with DFT. On average HSE06's were 17 and 31% too shallow, DD-PBE0's 36 and 13% too deep, and HISS's within 15%. HSE06's gap of amorphous InGaZnO₄ is 21% under measured ones, and DD-PBE0's and HISS's are 8 to 9% over.", "cell": {"atoms": "In60 O90", "side_Å": 12.49, "film's_density_g/cm³": 7.01}, "site": "cell 5, site 60 (In4), an O that was chosen at random, apart from its cell's others", "that_O_in_the_perfect_film": {"its_metals_(and_how_many_O_each_has)": "In at 2.19 Å (6 O), In at 2.23 Å (6 O), In at 2.30 Å (6 O), In at 2.36 Å (6 O)", "Bader_charge_e": -1.31, "electron's_potential_energy_over_the_mean_at_O_eV": 0.37, "atoms_within_3.5_Å_xyz": "O 0.00 0.00 0.00; In 0.94 0.84 1.79; In 1.25 1.04 -1.53; In -1.52 1.72 0.09; In 1.22 -2.01 0.10; O -1.86 0.36 1.88; O 2.35 1.45 0.33; In -2.12 -1.55 1.00; O 2.08 -0.97 -1.68; O 0.00 2.69 -1.18; O -0.29 -2.49 1.59; O -0.06 2.74 1.40; O -0.03 0.08 -3.08; O 2.37 -1.04 1.70; O 0.04 -2.96 -1.44; O -2.88 -1.30 -1.03; O -2.45 1.64 -1.81"}, "cell's_gap_eV": {"r²SCAN": 0.99, "HSE06": 1.89, "DD-PBE0": 2.47, "HISS": 2.83, "HSE06, relaxed": 1.95}, "calculated_static_permittivity_in_the_correction": 16.6, "charges": [{"charge": "+2", "starting_structures": "28, of which 13 went to another place or bonding", "has_settled_at_another_O_site": {"its_metals_(and_how_many_O_each_has)": "In at 2.11 Å (5 O), In at 2.12 Å (5 O), In at 2.28 Å (6 O)", "Bader_charge_e": -1.28, "electron's_potential_energy_over_the_mean_at_O_eV": 0.19}, "from_the_chosen_site_Å": 2.67, "film's_change": {"furthest_move": "O by 1.64 Å", "move_over_0.5_Å": "2 O", "bonds_broken": "1 In–O", "bonds_made": "3 In–O"}, "atoms_within_3.5_Å_xyz": "O 1.06 -0.13 -1.24; In -1.74 0.84 0.82; O -1.52 -1.38 0.49; In -0.17 -1.86 -1.04; O -0.01 2.07 1.64; In 0.28 1.72 -1.98; O -1.54 2.00 -0.93; In 2.68 0.59 -0.02; In 0.67 0.27 2.79; O 2.44 -0.46 1.80; O 1.81 2.54 -0.52; O -1.46 0.11 2.82; O 1.58 -2.85 -0.29; O 0.42 -2.06 2.79", "formation_energy_eV": {"r²SCAN": 1.28, "HSE06": 1.23, "DD-PBE0": 1.75, "HISS": 2.29, "HSE06, relaxed": 1.3}, "of_which_the_images'_correction_in_r²SCAN_eV": 0.33, "a_lower_form_one_hop_away": {"hop": "the vacancy moves", "barrier_in_r²SCAN_eV": 0.85, "formation_energy_eV": {"r²SCAN": 1.1, "HSE06": 1.04, "DD-PBE0": 1.56, "HISS": 2.06, "HSE06, relaxed": 1.11}}, "formation_energy_at_the_chosen_site,_before_it_settles_eV": {"r²SCAN": 1.47, "HSE06": 1.37, "DD-PBE0": 1.9, "HISS": 2.36, "HSE06, relaxed": 1.46}, "to_add_for_a_free_energy_eV": {"for its O, against 0.2 bar of O₂": {"100 °C": -0.38}}}, {"charge": "+1", "starting_structures": "1, of which 1 gave electrons to the conduction band", "no_form": "r²SCAN found none here, and the hybrids weren't tried."}, {"charge": "0", "starting_structures": "57, of which 53 gave electrons to the conduction band and 4 went to another place or bonding", "no_form": "r²SCAN found none here, and the hybrids weren't tried."}], "level_(+2/0)_from_the_conduction_edge_eV": "None was found: in r²SCAN no starting structure held further electrons at the defect while that stayed at its site, so there it's a shallow donor.", "note_on_the_runs": "A run of rough relaxations has up to four, with the time of all and the steps of the longest.", "run_times": ["rough r²SCAN relaxations of a search, in our DFT code, 34 runs (149 to 150 atoms): 38 to 878 s each on 4 vCPUs (AMD EPYC, Intel Xeon).", "relaxations with a learned potential, and not DFT (149 atoms): 5 s on one shared H100.", "r²SCAN relaxation and single point, in our DFT code, 3 runs (149 to 150 atoms): 117 to 315 s each on 8 vCPUs (AMD EPYC, Intel Xeon).", "single points in HSE06, DD-PBE0, HISS, with the search for lower states, in our DFT code, 2 runs (149 atoms): 528 to 587 s each on 16 vCPUs (AMD EPYC).", "HSE06 relaxation and single point, in our DFT code, 2 runs (149 atoms): 302 to 541 s each on 16 vCPUs (AMD EPYC).", "the molecule O₂ in each method, in our DFT code (2 atoms): 202 s on 8 vCPUs (AMD EPYC).", "r²SCAN force constants by finite differences, in our DFT code (150 atoms): 459 s on 8 vCPUs (Intel Xeon).", "single points in HSE06, DD-PBE0, HISS, with the search for lower states, in our DFT code (150 atoms): 38 s on one H100.", "HSE06 relaxation and single point, in our DFT code (150 atoms): 22 s on one H100.", "single points in r²SCAN, HSE06, DD-PBE0, HISS, with the search for lower states, in our DFT code (150 atoms): 1,859 s on 32 vCPUs (AMD EPYC).", "single points in HSE06, with the search for lower states, in our DFT code (150 atoms): 947 s on 32 vCPUs (AMD EPYC)."]}